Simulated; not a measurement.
{"formula": "Ag4ZnGa3", "space_group": "Immm", "property": "electric field gradients and quadrupole couplings", "method": {"name": "r²SCAN", "program": "dft", "known_error": "In our tests on 74 crystals, 83 quadrupole couplings of various elements lay typically 10% from the measured ones, and within 25% four times in five, though small ones can be far off."}, "notes": ["The gradients are for atoms at rest. Vzz is the tensor's principal value of largest size. A coupling is the size of eQVzz/h, for the isotope's tabulated quadrupole moment Q (Stone, IAEA, INDC(NDS)-0833, 2021). A site's number counts its element's sites in the structure's order."], "caution": "Some of these results are doubtful; see the notes after them.", "structure": {"cell": {"a": 2.909, "b": 5.091, "c": 18.326}, "sites": [["Ag", "4i", 0, 0, 0.1219], ["Ag", "4i", 0, 0, 0.3739], ["Zn", "2b", 0, 0.5, 0.5], ["Ga", "2d", 0.5, 0, 0.5], ["Ga", "4j", 0.5, 0, 0.2475]], "relaxed_in": "r²SCAN", "starting_structure": "a calculated one from the Alexandria database"}, "values": {"sites": {"Ag1": {"Vzz_1e21_V_per_m2": -3.76, "asymmetry": 0.56}, "Ag2": {"Vzz_1e21_V_per_m2": -2.55, "asymmetry": 0.31}, "Zn": {"Vzz_1e21_V_per_m2": 5.06, "asymmetry": 0.18, "isotope": "67Zn", "quadrupole_coupling_size_MHz": 14.9, "highest_NQR_line_MHz": 4.45}, "Ga1": {"Vzz_1e21_V_per_m2": 6.08, "asymmetry": 0.44, "Vzz_axis": "along b", "isotope": "69Ga", "quadrupole_coupling_size_MHz": 25.2, "highest_NQR_line_MHz": 13.0}, "Ga2": {"Vzz_1e21_V_per_m2": 5.78, "asymmetry": 0.6, "Vzz_axis": "along b", "isotope": "69Ga", "quadrupole_coupling_size_MHz": 23.9, "highest_NQR_line_MHz": 12.6}}}, "ground_state": {"method": "r²SCAN", "program": "dft", "energy_above_hull_meV_per_atom": 90, "magnetic_order": "none"}, "notes_on_the_results": {"notes": ["By Löwdin's projections, Ga1's p orbital along the axis of Vzz holds 0.91 electrons, and the two across it 0.88 each on average; Ga2's p orbital along the axis of Vzz holds 0.62 electrons, and the two across it 0.83 each on average. These counts move charge from anions to cations, so they compare only between sites with like neighbours, and to about 0.03 electron. In our tests such counts followed large changes of a gradient, but not always those of about 10%.", "At Ag1, Ag2 and Zn, a coarser mesh of k-points may change the gradient by up to a quarter, or by 0.04 × 10²¹ V/m² where it is small.", "The remaining notes are on the crystal's structure and ground state.", "The crystal's relaxation began in space group C2/m with 8 atoms in the primitive cell, and ended within 0.03 Å of the higher symmetry of space group Immm."]}, "run_times": {"this_property": ["r²SCAN single point with electric field gradients, 2 runs (8 atoms): 26 s (1,536 k-points) and 30 s (3,240 k-points) on 16 vCPUs (AMD EPYC).", "r²SCAN single point (8 atoms, 624 k-points): 13 s on 16 vCPUs (AMD EPYC).", "Together these used 18 vCPU-minutes."]}}